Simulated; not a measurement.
{"formula": "Sc2PdZn16", "space_group": "R3m", "property": "Bader charges", "method": {"name": "r²SCAN, with Bader's analysis of the density", "program": "our DFT code", "known_error": "In our tests on over 100 crystals, our DFT code's and VASP's mean charges of an element differed by 0.01 e in the median, and by about 0.3 e at most, in perchlorates, where our DFT code's match a calculation with all the electrons."}, "notes": ["Sites are numbered by element in the order of the structure's list, and are given only where an element's atoms differ by 0.05 e or more.", "A Bader charge is not an oxidation state: in a salt it's usually smaller, and in an alloy it also counts how the atoms share the space.", "Our own script averages the atoms' charges, and gives any maximum of the density on a bond between two like atoms of a non-metal or metalloid to those atoms.", "Electrons between the atoms, as in an electride, count as an atom's unless the density has a maximum there."], "values": {"mean_charges_e": {"Sc": 1.54, "Pd": -0.75, "Zn": -0.15}, "charges_of_unlike_sites_e": {"Zn1": -0.03, "Zn2": -0.15, "Zn3": -0.09, "Zn4": -0.22, "Zn5": -0.15}, "mean_basin_volumes_Å3": {"Sc": 12.8, "Pd": 18.8, "Zn": 14.9}}, "structure": {"cell": {"a": 8.731, "c": 12.862}, "sites": [["Sc", "3a", 0, 0, 0], ["Sc", "3a", 0, 0, 0.3323], ["Pd", "3a", 0, 0, 0.5673], ["Zn", "3a", 0, 0, 0.7701], ["Zn", "9b", 0.1637, 0.8363, 0.1485], ["Zn", "9b", 0.1659, 0.8341, 0.4975], ["Zn", "9b", 0.1736, 0.8264, 0.8463], ["Zn", "18c", 0.0354, 0.3681, 0.3302]], "relaxed_in": "r²SCAN", "starting_structure": "a calculated one from the Alexandria database"}, "ground_state": {"method": "r²SCAN", "program": "our DFT code", "energy_above_hull_meV_per_atom": 8, "magnetic_order": "none"}, "run_times": {"this_property": ["Our DFT code, r²SCAN single point with Bader charges (19 atoms, 400 k-points): 34 s on 16 vCPUs (AMD EPYC)."]}}